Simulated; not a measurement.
{"formula": "RhHf3S6", "space_group": "R-3", "property": "magnetic moments under pressure", "method": {"name": "r²SCAN, from cells of slightly less and more volume with the shape and atoms relaxed, at 0 K", "program": "dft", "known_error": "In our tests of r²SCAN on three strongly magnetic metals, the net moment's fall with pressure was within 12% of the measured one in two of them, but three times too small in YFe₂, and in 29 crystals whose d ln m/d ln V was 1 or more, another meta-GGA found no magnetic order in half, and typically differed by a factor of two in the rest."}, "notes": ["The values leave out spin–orbit coupling.", "The remaining notes are on the crystal's structure and ground state.", "The magnetic orders were compared without spin–orbit coupling, which is strong on Rh, and can change which is lowest.", "r²SCAN can give a metal moments that are too large, or that the real one lacks, and can choose the wrong order."], "values": {"log_moment_slope_with_log_volume": 3.85, "hydrostatic_bulk_modulus_GPa": 70.7}, "structure": {"cell": {"a": 6.209, "c": 17.634}, "sites": [["Rh", "3a", 0, 0, 0], ["Hf", "3b", 0, 0, 0.5], ["Hf", "6c", 0, 0, 0.1718], ["S", "18f", 0.0033, 0.3404, 0.7488]], "relaxed_in": "r²SCAN", "starting_structure": "a calculated one from the Alexandria database"}, "ground_state": {"method": "r²SCAN", "program": "dft", "energy_above_hull_meV_per_atom": 85, "magnetic_order": "antiferromagnetic"}, "notes_on_the_results": {"notes": ["With 2% less and more volume (steps of 0.02 in ln V), and the shape and atoms relaxed, in the same magnetic order, the pressure changes by +1.50 and −1.33 GPa, which is a bulk modulus of 70.7 GPa. Each 1% of volume changes a by 0.29% and c by 0.41%.", "The integral of the spin density's size, which is 0.12 μB per atom, changes by −7.66% when squeezed and by +7.76% when stretched, so d ln m/d ln V is 3.85."]}, "run_times": {"this_property": ["r²SCAN relaxation in a fixed cell, 5 runs (20 atoms, 256 k-points, spin-polarised): from 42 s (1 step) to 2.2 min (5 steps) on 16 vCPUs (Intel Xeon), summing to 8.4 min."]}}